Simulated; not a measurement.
{"formula": "HfCoPtIn", "space_group": "F-43m", "property": "a calculation that gave no result", "of": {"calculation": "magnetocrystalline anisotropy", "settings": {"functional": "r2SCAN", "self-consistent": false}}, "method": {"name": "magnetocrystalline anisotropy, for the crystal as relaxed in r²SCAN", "program": "dft"}, "notes": ["The remaining notes are on the crystal's structure and ground state.", "r²SCAN puts the magnetic metals Cr, Fe and Co too low in energy beside many of their compounds, so one that has been made can seem unstable, most of all where that element is among its competing phases.", "r²SCAN can give a metal moments that are too large, or that the real one lacks, and can choose the wrong order."], "caution": "The crystal's structure or ground state is in some doubt; see the notes after the results.", "structure": {"cell": {"a": 6.448}, "sites": [["Hf", "4a", 0, 0, 0], ["Co", "4c", 0.25, 0.25, 0.25], ["Pt", "4d", 0.75, 0.75, 0.75], ["In", "4b", 0.5, 0.5, 0.5]], "relaxed_in": "r²SCAN", "starting_structure": "a calculated one from the Alexandria database"}, "ground_state": {"method": "r²SCAN", "program": "dft", "energy_above_hull_meV_per_atom": 20, "magnetic_order": "antiferromagnetic", "kind_of_order_is_decided_in_this_method": false}, "notes_on_the_results": {"notes": ["The anisotropy is not settled, since the spins' response to spin–orbit coupling comes out unstable. An unstable response may be the method's fault, or the calculated collinear order may be no minimum.", "The remaining notes are on the crystal's structure and ground state.", "The magnetic order is undecided, since the lowest states are too close to rank with confidence.", "In its magnetic order, a distortion strains the crystal by up to 1.6%, which is averaged out in the structure that is given."]}, "run_times": {"this_calculation": ["r²SCAN single point with force-theorem magnetic anisotropy, stopped by an error, 3 runs (16 atoms, 147 k-points, spin-polarised): 86 s to 2.5 min each on 16 vCPUs (Intel Xeon), summing to 6.0 min."]}}